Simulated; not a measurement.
{"material": "amorphous B₆₇N₃₃ at 3.014 g/cm³", "family": "covalent amorphous films", "design": {"base": "B", "second": "N", "second_percent": 33, "third": null, "third_percent": 0, "fourth": null, "fourth_percent": 0, "packing": 95}, "nominal_atomic_percent": {"B": 67.0, "N": 33.0}, "method": "Learned potentials (NEPs) cooled 6 melts of about 100 atoms (starting temperature 4100 to 4800 K) at 9 to 10 K/ps, at the design's density. Of several coolings of each, the amorphous one of lowest energy was annealed by the learned potential PET-MAD. The amorphous ones were 6 from NEP89. r²SCAN+rVV10 then relaxed each glass's atoms at 0 K. Springs hindered gas molecules from forming while it was hot, and where there is Si they also hinder any O from bonding to C or H. The density is an input. So fast a quench leaves far more dangling bonds than a real film has, and the composition may really crystallise or unmix. VASP then calculated the cells in r²SCAN+rVV10 at one k-point, without spin. A cell counts as relaxed if no force is over 0.15 eV/Å. A learned potential proposes how the ions follow a strain or a field, and directions in which it slides are pinned. That can leave one cell's modulus a fifth too high. The moduli are Voigt's averages, an upper bound. Neighbours are counted within 0.4 Å of the sum of their covalent radii but not across four-membered rings, and their means are over the atoms other than hydrogen. The mean bond length averages each kind of bond's median, and leaves out bonds to hydrogen. The formation energy is from the elements' crystals and molecules, whose runs had their own cutoff and k-meshes, with no correction. The electrons' responses are plain r²SCAN's. The spectrum is of independent electrons on a finer mesh, with the empty bands raised by HSE06's shift. The index is at 633 nm, from ε∞ in a finite field, with that spectrum's dispersion. A defect's absorption can pull a cell's index below √ε∞.", "check_against_measurements": {"summary": "Against measurements on deposited films, at their measured densities, this method's mean error, and its root-mean-square error in a change, were: Young's modulus 15% high and 31% (9 cases, and 4 with no value); index 31% high and 76% (10 cases, and 7 with no value); dielectric constant κ 4% low and 23% (13 cases, and 1 with no value). Over amorphous materials of all sorts, they were 1% high and 2% for 50 bond lengths, and 1% high and 13% for 53 coordination numbers. The index did no better than predicting no change. No formation energy or thermal conductivity was compared.", "properties": {"Young's modulus": {"bar": "missed, with an error in a change of 31%, against a bar of 22% and 143% for predicting no change", "least_change_taken_as_resolved": "37%"}, "dielectric constant κ": {"bar": "missed, with an error in a change of 23%, against a bar of 15% and 40% for predicting no change", "least_change_taken_as_resolved": "27%"}, "mean bond length": {"bar": "missed, with an error in a change of 2.7% among films, against a bar of 2% and 22% for predicting no change", "least_change_taken_as_resolved": "4%"}, "mean coordination number": {"bar": "missed, with an error in a change of 13% (15% among films), against a bar of 10% and 69% for predicting no change", "least_change_taken_as_resolved": "17%"}}, "failed": {"refractive index": "an error in a change of 76%, against a bar of 3.5% and 18% for predicting no change"}}, "density_g_per_cm3": {"mean": 3.014, "standard_error": 0.0, "cells": 6}, "youngs_modulus_gpa": {"mean": 542.519, "standard_error": 13.337, "cells": 6}, "mean_coordination": {"mean": 4.403, "standard_error": 0.022, "cells": 6}, "mean_bond_length_angstrom": {"mean": 1.64, "standard_error": 0.003, "cells": 6}, "formation_energy_ev_per_atom": {"mean": -0.457, "standard_error": 0.012, "cells": 6}, "pressure_gpa": {"mean": 9.884, "standard_error": 1.472, "cells": 6}, "reuss_lower_bound_on_youngs_modulus_gpa": 526.508, "neighbours": {"B": {"B": {"number": 2.741, "median_distance_angstrom": 1.775}, "N": {"number": 1.915, "median_distance_angstrom": 1.542}}, "N": {"B": {"number": 3.889, "median_distance_angstrom": 1.542}}}, "notes_on_the_results": {"remarks": ["Cell 1 gave no response to a field. Its ε∞ was very uneven or far too large, as a level in the gap can make it, and is left out.", "Cell 2 gave no response to a field. The electrons didn't reach self-consistency.", "Cell 3 gave no response to a field. Its ε∞ was very uneven or far too large, as a level in the gap can make it, and is left out.", "Cell 4 gave no response to a field. Its ε∞ was very uneven or far too large, as a level in the gap can make it, and is left out.", "HSE06's highest filled and lowest empty levels at Γ, which may be a defect's, lie 1.34, 1.70, 0.38, 0.77 eV apart in the cells. It puts the six levels on each side of the gap 0.64 eV further apart, on average, than r²SCAN does."]}, "run_times": ["melt and quenches on learned NEPs in LAMMPS, and an anneal on PET-MAD-S 1.6, 6 runs (100 atoms): 7,318 to 8,529 s each on 4 vCPUs (AMD EPYC).", "r²SCAN+rVV10 relaxation in VASP, 6 runs (100 atoms): 349 to 691 s each on 16 vCPUs (AMD EPYC, Intel Xeon).", "r²SCAN response to a field in VASP, 3 runs (100 atoms): 449 to 3,627 s each on 16 vCPUs (AMD EPYC, Intel Xeon).", "r²SCAN+rVV10 force constants in VASP, 2 runs (100 atoms): 542 to 613 s each on 16 vCPUs (AMD EPYC).", "r²SCAN+rVV10 elastic constants in VASP, 6 runs (100 atoms): 540 to 2,878 s each on 16 vCPUs (AMD EPYC, Intel Xeon).", "HSE06 levels in VASP, 4 runs (100 atoms): 37 to 67 s each on 16 vCPUs (AMD EPYC, Intel Xeon).", "r²SCAN optical spectrum in VASP, 4 runs (100 atoms): 131 to 226 s each on 16 vCPUs (AMD EPYC, Intel Xeon).", "r²SCAN response to a field in VASP, with no result: 1,573 s on 16 vCPUs (Intel Xeon).", "r²SCAN+rVV10 force constants in VASP, with no result: 629 s on 16 vCPUs (AMD EPYC)."]}